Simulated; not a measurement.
{"formula": "Sr4SbAsO", "space_group": "I4mm", "property": "point defect", "of": {"defect": "Ni on Sr's site", "site": ["Sr", "4b", 0, 0.5, 0.1608]}, "method": {"name": "HSE06 supercell at one k-point, with the atoms held where r²SCAN+rVV10 left them after a search in PBEsol, and corrected for its size", "program": "VASP 6.6.1, with our DFT code for the band gap and the permittivities, and pydefect 0.10.1 for the correction", "known_error": "Twelve levels of V to Ni in five semiconductors, none an oxide or halide, lay 0.2 eV too near the valence band on average and up to 0.75."}, "notes": ["Charges from +2 to −2 were calculated, in a supercell of 56 atoms whose images lie 9.7 Å apart. There, at one mean-value k-point, away from Γ, VASP relaxed 32 defect structures with PBEsol, and then, with r²SCAN+rVV10, the best at each charge that the defect held. A relaxation stops, often at its first step in the second functional, once it is predicted to gain under 4 meV more in the first or 8 meV in the second, and that gain is counted. One that runs out of steps may have up to 50 meV left. The size correction (after Kumagai and Oba) uses a static permittivity of 14 to 21 by axis. Of three sites it is on the one that is lowest at a charge of 0, by 0.24 and 0.83 eV in PBEsol. Its other charges were started only there, and on another site its levels may differ.", "Where Ni has a partly filled d or f shell, its levels are less sure, since its structures and spins come from semilocal functionals, and a hybrid too can misplace such a shell.", "An electron that might trap itself beside it wasn't sought. Only the nearest neighbours are listed, so longer bonds may be left out.", "The remaining notes are on the crystal's structure and ground state.", "The gap in r²SCAN+rVV10 is typically 20 to 30% too narrow, by our tests.", "With spin–orbit coupling a gap in r²SCAN+rVV10 is usually too narrow, so it needn't be nearer the real one than the gap without."], "structure": {"cell": {"a": 4.871, "c": 17.063}, "sites": [["Sr", "2a", 0, 0, 0], ["Sr", "2a", 0, 0, 0.3498], ["Sr", "4b", 0, 0.5, 0.1608], ["Sb", "2a", 0, 0, 0.8039], ["As", "2a", 0, 0, 0.5317], ["O", "2a", 0, 0, 0.1465]], "relaxed_in": "r²SCAN+rVV10", "starting_structure": "a calculated one, made by putting other elements into a structure from the Materials Project or the Crystallography Open Database and relaxing it with the learned potential PET-OMat"}, "values": {"host_band_gap_eV": 1.74, "stable_charges": [0, -1], "transition_levels": [{"charges": "0/-1", "above_valence_band_eV": 0.37, "below_conduction_band_eV": 1.37}]}, "ground_state": {"method": "r²SCAN+rVV10", "program": "our DFT code", "energy_above_hull_meV_per_atom": 0, "magnetic_order": "none"}, "notes_on_the_results": {"notes": ["VASP then ran HSE06 on three of the defect's structures and on the perfect cell, with the atoms held. Those are the states that were stable in r²SCAN or might become so, with any other spin that lay lowest in PBEsol but that neither of the two could hold, and the hybrid hasn't tested any other charge. The valence-band top is the perfect cell's highest level, moved by r²SCAN's step from its k-point to the true top, and the gap of 1.7 eV is HSE06's by our DFT code. These values leave out spin–orbit coupling, which narrows the ground state's gap by 0.13 eV.", "As the Fermi level rises through the gap, the defect's charge goes from 0 to −1. (0/−1) lies 0.37 eV above the valence-band top and 1.37 eV below the conduction-band bottom. No positive state was found to be stable in the gap.", "Counting from the valence-band top, the study from r²SCAN+rVV10's energies, in the same gap, has (0/−1) at 0.50 eV; (−1/−2) at 1.31 eV.", "At a charge of 0, with two unpaired electrons and 88% of the atoms' spin on one Ni, it has 1 O at 1.93 Å and 2 Sb at 2.71 Å, where Sr had 2 O at 2.45 Å, 2 As at 3.28 Å and 2 Sb at 3.45 Å (of which 2 As are now 4.12 Å away and 1 O is now 3.35 Å away), and lies 1.1 Å off the site. At a charge of −1, with one unpaired electron and 98% of the atoms' spin on one Ni, it has 1 O at 1.99 Å and 2 Sb at 2.70 Å, where Sr had 2 O at 2.45 Å, 2 As at 3.28 Å and 2 Sb at 3.45 Å (of which 2 As are now 4.37 to 4.40 Å away and 1 O is now 3.62 Å away), and lies 1.4 Å off the site."]}, "run_times": {"this_property": ["Our DFT code, r²SCAN single point, 2 runs (7 atoms): 9 s (75 k-points) and 14 s (243 k-points) on 4 vCPUs (AMD EPYC).", "Our DFT code, r²SCAN single point with band energies, 6 runs (7 atoms, 75 k-points): from 7 s (bands at 6 k-points) to 19 s (bands at 50 k-points) on 4 vCPUs (AMD EPYC), summing to 62 s.", "Our DFT code, HSE06 single point (7 atoms, 72 k-points): 33 s on 16 vCPUs (AMD EPYC).", "Our DFT code, r²SCAN single point with band energies (7 atoms, 147 k-points, bands at 4 k-points): 13 s on 4 vCPUs (Intel Xeon).", "Our DFT code, r²SCAN DFPT Γ-point phonons, permittivity and Born charges with their ground state (7 atoms, 72 k-points, 576-point k-mesh for the density and further k-points of its own for the field's response): 1.9 min on 16 vCPUs (Intel Xeon).", "pydefect, finite-size charge corrections, 31 runs: 2 to 3 s each on 4 vCPUs, summing to 69 s.", "Its runs, timed or not, include those on the perfect crystal, and the semilocal search for the defect's structures."]}}